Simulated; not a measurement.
{"formula": "KPbCl3", "space_group": "Cmcm", "property": "relaxed structure and formation energy", "method": {"name": "r²SCAN+rVV10", "program": "dft"}, "notes": ["A learned potential took the relaxation's first steps, and DFT finished it. No distortion of lower symmetry was looked for, except any that an order of spins or orbitals brings, so the crystal may be unstable against one.", "The values with spin–orbit coupling rest on a further run, with no atom moved. All the others leave it out. In our tests on four compounds of Pb, formation energies lay 0.12 eV per atom below measured enthalpies on average without the coupling, and 0.03 below with it.", "The hull is built from a list of measured and predicted phases of these elements, in the same method. Most of those were relaxed by a learned potential and then loosely by DFT, which in a few left the potential's cell as it was.", "Without spin–orbit coupling, which lowers free atoms of Tl, Pb, Bi and Po, the cohesive energy is too high.", "A label such as Cl1 counts that element's sites, in the structure's order.", "The formation energy is relative to bcc K, fcc Pb and Cl₂ molecules.", "Without spin–orbit coupling, the gap in r²SCAN+rVV10 of a halide of Tl or Pb is typically about 10% too narrow.", "With spin–orbit coupling a gap in r²SCAN+rVV10 is usually too narrow, so it needn't be nearer the real one than the gap without."], "values": {"formation_energy_eV_per_atom": -1.784, "energy_above_hull_meV_per_atom": 26, "cohesive_energy_eV_per_atom": 3.38, "band_gap_eV": 3.68, "gap_is_direct": false, "least_direct_gap_eV": 3.79, "density_g_per_cm3": 3.96, "volume_Å3_per_atom": 29.55, "magnetic_order": "none", "formation_energy_with_spin_orbit_eV_per_atom": -1.721, "band_gap_with_spin_orbit_eV": 2.95, "least_direct_gap_with_spin_orbit_eV": 3.07, "dimensions_of_bonding": 3, "is_polar": false, "nearest_neighbours_Å": {"Pb–Cl": 2.84, "K–Cl": 3.08}, "neighbours": {"K": "8 Cl (2 at 3.08, 4 at 3.23 and 2 at 3.57 Å)", "Pb": "6 Cl (2 at 2.84 and 4 at 2.91 Å) [PbCl₆ octahedron, angles 87 to 93°]", "Cl1": "2 Pb at 2.84 Å and 2 K at 3.08 Å", "Cl2": "2 Pb at 2.91 Å (92° apart) and 3 K (2 at 3.23 and 1 at 3.57 Å)"}, "lowest_mixture_of_other_formulas": [{"formula": "KPb2Cl5", "space_group": "P2_1/c", "share_of_atoms": 0.64, "formation_energy_eV_per_atom": -1.688, "structure_is_from": "the Materials Project"}, {"formula": "K3PbCl5", "space_group": "Pnma", "share_of_atoms": 0.36, "formation_energy_eV_per_atom": -2.026, "structure_is_by_analogy": true}], "energy_above_that_mixture_meV_per_atom": 26}, "structure": {"cell": {"a": 4.179, "b": 13.52, "c": 10.459}, "sites": [["K", "4c", 0, 0.2496, 0.25], ["Pb", "4a", 0, 0, 0], ["Cl", "4c", 0, 0.9173, 0.25], ["Cl", "8f", 0, 0.3583, 0.561]], "relaxed_in": "r²SCAN+rVV10", "before_relaxation": {"source": "a calculated one from the Open Quantum Materials Database", "space_group": "Cmcm", "cell": {"a": 4.224, "b": 13.91, "c": 10.514}, "sites": [["K", "4c", 0, 0.2522, 0.25], ["Pb", "4a", 0, 0, 0], ["Cl", "4c", 0, 0.9168, 0.25], ["Cl", "8f", 0, 0.3625, 0.5617]]}}, "notes_on_the_results": {"notes": ["Through its 6 Cl, Pb shares edges with 2 Pb, and corners with 2 Pb (Pb–Cl–Pb 134°). That count leaves out K.", "Another structure of this formula, one built by analogy with a form of KGeCl₃, in space group R3c, lies 23 meV per atom above the crystal.", "The relaxed crystal is itself among the listed phases, one built by analogy with a form of RbPbCl₃.", "No moments survive from a start with parallel spins.", "The band gap is indirect, from a point near k = (0.27, 0, 0) to the zone-boundary point k = (0, 1, 0). The least direct gap lies at the zone-boundary point k = (0, 1, 0). Here k is in the reciprocal axes of the conventional cell."], "on_the_method": {"known_error": "On compounds with a large volume per atom in our tests, it missed measured formation enthalpies by 0.06 eV per atom and volumes by 1.7% on average. Its competing phases and elements may have used any of our builds. Put on one zero, their energies agreed within 0.13 meV per atom in nine of ten, but about one magnetic run in fifty ended in another state."}}, "run_times": {"relaxation_and_ground_state": ["The learned potential PET-MAD, first guess at the structure, which DFT may not use (10 atoms): 15 s on 4 vCPUs (AMD EPYC).", "r²SCAN+rVV10 single point, 3 runs (10 atoms): from 12 s (24 k-points) to 20 s (144 k-points) on 4 vCPUs (Intel Xeon), summing to 52 s.", "r²SCAN+rVV10 relaxation (10 atoms, 48 k-points, 5 steps): 10 s on 16 vCPUs (Intel Xeon).", "r²SCAN+rVV10 single point with band energies (10 atoms, 48 k-points, bands at 53 k-points): 12 s on 16 vCPUs (Intel Xeon).", "r²SCAN+rVV10 single point with band energies, 2 runs (10 atoms, 48 k-points, bands at 11 k-points): 17 s each on 4 vCPUs (Intel Xeon).", "r²SCAN+rVV10+SOC single point with band energies, 2 runs (10 atoms, 24 k-points): 8 s (bands at 10 k-points) and 10 s (with a search for the band edges over many further k-points) on 16 vCPUs (Intel Xeon).", "Together these used 17 vCPU-minutes."]}}